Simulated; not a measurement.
{"formula": "C10H10Cl2N2O4", "space_group": "P2_1/c", "property": "relaxed structure and formation energy", "method": {"name": "r²SCAN+rVV10", "program": "dft", "known_error": "On molecular and organic crystals with hydrogen in our tests, none with a Hubbard U, it put 14 formation energies 0.1 eV per atom below their measured enthalpies, and made volumes 5% too small, on average. Its competing phases and elements may have used any of our builds. Put on one zero, their energies agreed within 0.13 meV per atom in nine of ten, but about one magnetic run in fifty ended in another state."}, "notes": ["The hull is built from a list of measured and predicted phases of these elements, in the same method. Most of those were relaxed by a learned potential and then loosely by DFT, which in a few left the potential's cell as it was.", "The formation energy leaves out zero-point energy, which matters with so much hydrogen, and in our tests those of compounds rich in N–H bonds lay 0.06 to 0.19 eV per atom below their measured enthalpies.", "The cohesive energy is relative to free atoms, and not to free molecules.", "An organic compound can lie far above the hull and still keep, since its bonds change only over high barriers.", "The groups are judged by their atoms' distances, and leave out bonds to metals.", "A label such as C1 counts that element's sites, in the structure's order.", "The formation energy is relative to graphite, H₂ molecules, O₂ molecules, N₂ molecules and Cl₂ molecules.", "Our list of phases has no other structure of this formula, so none was compared.", "In a crystal of molecules, the gap in r²SCAN+rVV10 was typically 35 to 45% narrower than by G₀W₀ in our tests."], "structure": {"cell": {"a": 8.805, "b": 5.084, "c": 12.632, "beta": 112.86}, "sites": [["C", "4e", 0.0237, 0.197, 0.434], ["C", "4e", 0.1185, 0.5465, 0.109], ["C", "4e", 0.144, 0.1564, 0.5438], ["C", "4e", 0.3727, 0.5995, 0.8951], ["C", "4e", 0.4694, 0.1439, 0.3953], ["H", "4e", 0.2104, 0.5828, 0.194], ["H", "4e", 0.242, 0.5466, 0.8584], ["H", "4e", 0.3362, 0.203, 0.1681], ["H", "4e", 0.3478, 0.6177, 0.5117], ["H", "4e", 0.3946, 0.7381, 0.8361], ["O", "4e", 0.2784, 0.187, 0.0829], ["O", "4e", 0.4403, 0.2333, 0.8043], ["N", "4e", 0.4141, 0.722, 0.0063], ["Cl", "4e", 0.0536, 0.0562, 0.8494]], "relaxed_in": "r²SCAN+rVV10", "before_relaxation": {"source": "a measured one from the Crystallography Open Database", "space_group": "P2_1/c", "cell": {"a": 8.895, "b": 5.118, "c": 12.945, "beta": 113.87}, "sites": [["C", "4e", 0.0237, 0.1925, 0.4346], ["C", "4e", 0.1171, 0.5384, 0.109], ["C", "4e", 0.1413, 0.1588, 0.5438], ["C", "4e", 0.3724, 0.6035, 0.8971], ["C", "4e", 0.4682, 0.137, 0.3953], ["H", "4e", 0.194, 0.565, 0.185], ["H", "4e", 0.2574, 0.555, 0.8674], ["H", "4e", 0.321, 0.192, 0.154], ["H", "4e", 0.3615, 0.641, 0.5145], ["H", "4e", 0.3915, 0.731, 0.8455], ["O", "4e", 0.2754, 0.1808, 0.0828], ["O", "4e", 0.4376, 0.2482, 0.8046], ["N", "4e", 0.4154, 0.72, 0.008], ["Cl", "4e", 0.0523, 0.0656, 0.85]]}}, "values": {"formation_energy_eV_per_atom": -0.398, "energy_above_hull_meV_per_atom": 241, "cohesive_energy_eV_per_atom": 4.83, "band_gap_eV": 3.37, "gap_is_direct": false, "least_direct_gap_eV": 3.51, "density_g_per_cm3": 1.87, "volume_Å3_per_atom": 9.3, "magnetic_order": "none", "covalent_groups_of_non_metals_per_formula_unit": {"C6H4Cl2O2": 1, "C4H6N2O2": 1}, "dimensions_of_bonding": 0, "is_polar": false, "nearest_neighbours_Å": {"H–O": 1.0, "H–N": 1.02, "C–H": 1.08, "C–O": 1.24, "C–C": 1.39, "C–Cl": 1.73}, "neighbours": {"C1": "2 C at 1.39 and 1.40 Å (122° apart) and 1 Cl at 1.73 Å", "C2": "1 H at 1.08 Å and 2 C at 1.39 Å (C–C–C 120°)", "C3": "1 O at 1.35 Å and 2 C at 1.39 and 1.40 Å", "C4": "2 H at 1.09 and 1.10 Å (108° apart), 1 N at 1.45 Å and 1 C at 1.50 Å (N–C–C 115°)", "C5": "1 O at 1.24 Å, 1 N at 1.33 Å (O–C–N 121°) and 1 C at 1.50 Å", "H1, H2 and H5": "1 C at 1.08 to 1.10 Å", "H3": "1 O at 1.00 Å, facing 1 O at 1.64 Å (O–H···O 172°)", "H4": "1 N at 1.02 Å, facing 1 O at 2.00 Å (N–H···O 158°)", "O1": "1 H at 1.00 Å and 1 C at 1.35 Å", "O2": "1 C at 1.24 Å", "N": "1 H at 1.02 Å and 2 C at 1.33 and 1.45 Å (C–N–C 126°)", "Cl": "1 C at 1.73 Å"}, "lowest_mixture_of_other_formulas": [{"formula": "NH4Cl", "space_group": "P-43m", "share_of_atoms": 0.429, "formation_energy_eV_per_atom": -0.706, "structure_is_from": "the Materials Project"}, {"formula": "C", "share_of_atoms": 0.304}, {"formula": "CO2", "space_group": "Pa-3", "share_of_atoms": 0.161, "formation_energy_eV_per_atom": -1.384, "structure_is_from": "the Materials Project"}, {"formula": "H2O", "space_group": "R-3", "share_of_atoms": 0.107, "formation_energy_eV_per_atom": -1.067, "structure_is_from": "the Materials Project"}], "energy_above_that_mixture_meV_per_atom": 241}, "measured": ["Measured at 90 K: a = 8.895 Å, b = 5.118 Å, c = 12.945 Å and β = 113.87° (Luo and Palmore, Crystal Growth & Design, 2002; COD 4505811). The relaxed volume is 3.3% smaller. In the measured cell, the relaxed fractional coordinates put every atom but H within 0.09 Å of its measured place, and every H within 0.19 Å. A measured place of H is often rough, above all where it was found with X-rays, which hardly see H and put it too near the atom that it is bonded to."], "notes_on_the_results": {"notes": ["DFT reaches this structure both by itself and after a learned potential has taken the relaxation's first steps. No distortion of lower symmetry was looked for, except any that an order of spins or orbitals brings, so the crystal may be unstable against one.", "The strongest bonds, judged by their lengths, form separate C₆H₄O₂Cl₂ and C₄H₆O₂N₂ groups, and the shortest contact between those is H–O at 1.64 Å. Between atoms other than H it is O–O at 2.63 Å.", "No moments survive from a start with parallel spins.", "The band gap is indirect, from Γ to the zone-boundary point k = (0, 0.5, 0.5). The least direct gap lies at a point near k = (0, 0.41, 0.03). Here k is in the reciprocal axes of the conventional cell."]}, "run_times": {"relaxation_and_ground_state": ["The learned potential PET-MAD, first guess at the structure, which DFT may not use (56 atoms): 22 s on 4 vCPUs (Intel Xeon).", "r²SCAN+rVV10 single point, 2 runs (56 atoms, 18 k-points, spin-polarised): 13 to 27 s each on 16 vCPUs.", "r²SCAN+rVV10 relaxation, 4 runs (56 atoms): from 11 s (80 k-points, 2 steps) to 22 s (18 k-points, 13 steps) on 16 vCPUs (AMD EPYC), summing to 63 s.", "r²SCAN+rVV10 single point with band energies, 3 runs (56 atoms, 18 k-points): from 12 s (bands at 30 k-points) to 19 s (bands at 55 k-points) on 16 vCPUs (AMD EPYC), summing to 46 s.", "Together these used 41 vCPU-minutes."]}}